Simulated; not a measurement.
{"material": "amorphous Zr₀.₈Al₀.₂O₁.₁₆N₀.₅ on GaN", "family": "amorphous insulators on GaN and silicon carbide", "design": {"channel": "GaN", "host": "Zr", "guest": "Al", "share": 0.2, "nitrogen": 0.3}, "what": "one periodic stack of amorphous Zr₀.₈Al₀.₂O₁.₁₆N₀.₅ and GaN(0001), with two interfaces", "formula": "Al8Ga120Zr32H18N142O52", "method": "Quenched from the melt with the learned potential PET-MAD, and partly relaxed in r²SCAN with the channel's inner planes held. The barriers use this stack's line-up, HSE06 edges for the channel, and dielectric-dependent PBE0 edges for the vibrating glass. The channel is two mirrored halves, whose backs are capped with hydrogen and face each other across a gap.", "check_against_measurements": {"summary": "Barriers for holes were compared with 18 photoemission values from three groups, mostly of simple oxides on GaN. A change of insulator within one group's values was 0.63 eV off, against 1.03 eV for predicting no change, but among the metal oxides alone it was hardly better than predicting no change. Barriers for electrons failed the same check (1.6 eV off, no better than no change), and oxynitrides, the interface's own dipole and the other properties are unchecked.", "properties": {"barrier for holes": {"bar": "missed, with an error in a change of 0.63 eV, where 0.5 was allowed and predicting no change gives 1.03", "least_change_taken_as_resolved": "0.65 eV"}}, "failed": {"barrier for electrons": "an error in a change of 1.63 eV, against a bar of 0.50 and 1.60 for predicting no change"}}, "known_limit": "Against 12 measured cases on GaN and SiC, ten of this method's conduction edges were within about 0.8 eV, as often high as low. MgO's was about 3 eV too low, and that of an oxide of Al and Ti 1.5 eV too high. So a change in the barrier for electrons between insulators was no better than predicting none.", "caveats": ["By our own rule, a cell is partly crystallised if its cations' strongest Bragg peak is over half a perfect crystal's. Glassy ones have 0.15 to 0.4 of it, and some lie between.", "The hybrid's gaps of these glasses can miss those of real films by about 2 eV either way. Silica's is 9.9 eV against a measured 8.9 (Afanas'ev and Stesmans, 2000), and MgO's barriers on GaN are 2.3 eV for holes and 0.1 for electrons, against a measured 1.2 and 2.8 (Supardan and colleagues, 2019)."], "against_photoemission": "This very pair wasn't compared. In the check's ZrO₂ on GaN, the insulator's conduction edge over the channel's valence edge is 0.32 eV below one group's measured value, and the barrier for holes is 0.75 eV above one group's measured value. Nitrogen moves the valence edge, and this design may miss by another amount.", "quench_ps": 13.8, "partly_crystallised": false, "strongest_bragg_peak_of_the_cations": 0.416, "barriers_ev": {"electrons": 0.382, "holes": 0.492}, "r2scan_gap_at_one_k_point_ev": 2.416, "largest_force_left_ev_angstrom": 0.064, "structure_from_learned_potential": {"lattice_angstrom": [[9.567, 5.524, 0.0], [-9.567, 5.524, 0.0], [0.0, 0.0, 44.24]], "sites_fractional": [["Ga", 0.0005, 0.4923, 0.6342], ["Ga", 0.171, 0.8273, 0.6351], ["Ga", 0.0032, 0.9965, 0.631], ["Ga", 0.1734, 0.3324, 0.6325], ["Ga", 0.3366, 0.6601, 0.6353], ["Ga", 0.3345, 0.1608, 0.6366], ["Ga", 0.5031, 0.4934, 0.6333], ["Ga", 0.67, 0.8245, 0.634], ["Ga", 0.5054, 0.9923, 0.6314], ["Ga", 0.6663, 0.3244, 0.6356], ["Ga", 0.8372, 0.6605, 0.6327], ["Ga", 0.8386, 0.1622, 0.6353], ["N", 0.168, 0.6594, 0.6202], ["N", 0.3362, 0.9942, 0.6203], ["N", 0.1719, 0.1628, 0.6194], ["N", 0.338, 0.4972, 0.6188], ["N", 0.5041, 0.8259, 0.619], ["N", 0.5015, 0.3251, 0.6204], ["N", 0.6712, 0.6609, 0.6189], ["N", 0.834, 0.9948, 0.6191], ["N", 0.6721, 0.1628, 0.6196], ["N", 0.832, 0.4912, 0.6202], ["N", 0.0054, 0.829, 0.6194], ["N", 0.0028, 0.3286, 0.6196], ["Ga", 0.167, 0.6658, 0.576], ["Ga", 0.3332, 0.9995, 0.5759], ["Ga", 0.1683, 0.1666, 0.5753], ["Ga", 0.3341, 0.5003, 0.5753], ["Ga", 0.5003, 0.8318, 0.5753], ["Ga", 0.5, 0.3318, 0.5761], ["Ga", 0.6671, 0.6662, 0.5752], ["Ga", 0.8326, 0.9996, 0.5753], ["Ga", 0.6679, 0.1668, 0.5756], ["Ga", 0.8326, 0.4982, 0.5757], ["Ga", 0.0012, 0.8326, 0.5752], ["Ga", 0.0001, 0.3327, 0.5756], ["N", 0.0, 0.5, 0.561], ["N", 0.1667, 0.8333, 0.561], ["N", 0.0, 0.0, 0.561], ["N", 0.1667, 0.3333, 0.561], ["N", 0.3333, 0.6667, 0.561], ["N", 0.3333, 0.1667, 0.561], ["N", 0.5, 0.5, 0.561], ["N", 0.6667, 0.8333, 0.561], ["N", 0.5, 0.0, 0.561], ["N", 0.6667, 0.3333, 0.561], ["N", 0.8333, 0.6667, 0.561], ["N", 0.8333, 0.1667, 0.561], ["Ga", 0.0, 0.5, 0.5168], ["Ga", 0.1667, 0.8333, 0.5168], ["Ga", 0.0, 0.0, 0.5168], ["Ga", 0.1667, 0.3333, 0.5168], ["Ga", 0.3333, 0.6667, 0.5168], ["Ga", 0.3333, 0.1667, 0.5168], ["Ga", 0.5, 0.5, 0.5168], ["Ga", 0.6667, 0.8333, 0.5168], ["Ga", 0.5, 0.0, 0.5168], ["Ga", 0.6667, 0.3333, 0.5168], ["Ga", 0.8333, 0.6667, 0.5168], ["Ga", 0.8333, 0.1667, 0.5168], ["N", 0.1667, 0.6667, 0.5023], ["N", 0.3333, 1.0, 0.5023], ["N", 0.1667, 0.1667, 0.5023], ["N", 0.3333, 0.5, 0.5023], ["N", 0.5, 0.8333, 0.5023], ["N", 0.5, 0.3333, 0.5023], ["N", 0.6667, 0.6667, 0.5023], ["N", 0.8333, 1.0, 0.5023], ["N", 0.6667, 0.1667, 0.5023], ["N", 0.8333, 0.5, 0.5023], ["N", 0.0, 0.8333, 0.5023], ["N", 1.0, 0.3333, 0.5023], ["Ga", 0.1667, 0.6667, 0.4581], ["Ga", 0.3333, 1.0, 0.4581], ["Ga", 0.1667, 0.1667, 0.4581], ["Ga", 0.3333, 0.5, 0.4581], ["Ga", 0.5, 0.8333, 0.4581], ["Ga", 0.5, 0.3333, 0.4581], ["Ga", 0.6667, 0.6667, 0.4581], ["Ga", 0.8333, 1.0, 0.4581], ["Ga", 0.6667, 0.1667, 0.4581], ["Ga", 0.8333, 0.5, 0.4581], ["Ga", 0.0, 0.8333, 0.4581], ["Ga", 1.0, 0.3333, 0.4581], ["N", 0.0, 0.5, 0.4436], ["N", 0.1667, 0.8333, 0.4436], ["N", 0.0, 0.0, 0.4436], ["N", 0.1667, 0.3333, 0.4436], ["N", 0.3333, 0.6667, 0.4436], ["N", 0.3333, 0.1667, 0.4436], ["N", 0.5, 0.5, 0.4436], ["N", 0.6667, 0.8333, 0.4436], ["N", 0.5, 0.0, 0.4436], ["N", 0.6667, 0.3333, 0.4436], ["N", 0.8333, 0.6667, 0.4436], ["N", 0.8333, 0.1667, 0.4436], ["Ga", 0.0, 0.5, 0.3994], ["Ga", 0.1667, 0.8333, 0.3994], ["Ga", 0.0, 0.0, 0.3994], ["Ga", 0.1667, 0.3333, 0.3994], ["Ga", 0.3333, 0.6667, 0.3994], ["Ga", 0.3333, 0.1667, 0.3994], ["Ga", 0.5, 0.5, 0.3994], ["Ga", 0.6667, 0.8333, 0.3994], ["Ga", 0.5, 0.0, 0.3994], ["Ga", 0.6667, 0.3333, 0.3994], ["Ga", 0.8333, 0.6667, 0.3994], ["Ga", 0.8333, 0.1667, 0.3994], ["N", 0.1667, 0.6667, 0.3849], ["N", 0.3333, 1.0, 0.3849], ["N", 0.1667, 0.1667, 0.3849], ["N", 0.3333, 0.5, 0.3849], ["N", 0.5, 0.8333, 0.3849], ["N", 0.5, 0.3333, 0.3849], ["N", 0.6667, 0.6667, 0.3849], ["N", 0.8333, 1.0, 0.3849], ["N", 0.6667, 0.1667, 0.3849], ["N", 0.8333, 0.5, 0.3849], ["N", 0.0, 0.8333, 0.3849], ["N", 1.0, 0.3333, 0.3849], ["H", 0.3333, 1.0, 0.3619], ["H", 0.1667, 0.1667, 0.3619], ["H", 0.3333, 0.5, 0.3619], ["H", 0.5, 0.8333, 0.3619], ["H", 0.6667, 0.6667, 0.3619], ["H", 0.6667, 0.1667, 0.3619], ["H", 0.8333, 0.5, 0.3619], ["H", 0.0, 0.8333, 0.3619], ["H", 1.0, 0.3333, 0.3619], ["Ga", 0.9932, 0.5024, 0.9996], ["Ga", 0.1593, 0.8365, 0.9983], ["Ga", 0.9947, 0.0017, 0.999], ["Ga", 0.1616, 0.3388, 0.999], ["Ga", 0.3261, 0.6728, 0.0024], ["Ga", 0.3281, 0.1724, 0.0018], ["Ga", 0.4991, 0.5079, 0.0008], ["Ga", 0.6559, 0.8333, 0.9978], ["Ga", 0.4943, 0.0079, 0.9987], ["Ga", 0.6618, 0.3391, 0.0012], ["Ga", 0.8282, 0.6681, 0.0], ["Ga", 0.8255, 0.1685, 0.0015], ["N", 0.1563, 0.6693, 0.0147], ["N", 0.3261, 0.0012, 0.0142], ["N", 0.1581, 0.1703, 0.0145], ["N", 0.3302, 0.5057, 0.0147], ["N", 0.4951, 0.8404, 0.0143], ["N", 0.4974, 0.3398, 0.0152], ["N", 0.6652, 0.6735, 0.0141], ["N", 0.8251, 0.9999, 0.0137], ["N", 0.6597, 0.1707, 0.0149], ["N", 0.8292, 0.5032, 0.0148], ["N", 0.9944, 0.8348, 0.0141], ["N", 0.9939, 0.3361, 0.0139], ["Ga", 0.1647, 0.6673, 0.0588], ["Ga", 0.3324, 0.9993, 0.0584], ["Ga", 0.1649, 0.1668, 0.0585], ["Ga", 0.3331, 0.5003, 0.0588], ["Ga", 0.5004, 0.835, 0.0584], ["Ga", 0.5001, 0.3343, 0.0591], ["Ga", 0.667, 0.6681, 0.0585], ["Ga", 0.8322, 0.9993, 0.0581], ["Ga", 0.6654, 0.1667, 0.0589], ["Ga", 0.8334, 0.5006, 0.0588], ["Ga", 0.9998, 0.8336, 0.0583], ["Ga", 0.9998, 0.3339, 0.0585], ["N", 0.0, 0.5, 0.0732], ["N", 0.1667, 0.8333, 0.0732], ["N", 0.0, 0.0, 0.0732], ["N", 0.1667, 0.3333, 0.0732], ["N", 0.3333, 0.6667, 0.0732], ["N", 0.3333, 0.1667, 0.0732], ["N", 0.5, 0.5, 0.0732], ["N", 0.6667, 0.8333, 0.0732], ["N", 0.5, 0.0, 0.0732], ["N", 0.6667, 0.3333, 0.0732], ["N", 0.8333, 0.6667, 0.0732], ["N", 0.8333, 0.1667, 0.0732], ["Ga", 0.0, 0.5, 0.1174], ["Ga", 0.1667, 0.8333, 0.1174], ["Ga", 0.0, 0.0, 0.1174], ["Ga", 0.1667, 0.3333, 0.1174], ["Ga", 0.3333, 0.6667, 0.1174], ["Ga", 0.3333, 0.1667, 0.1174], ["Ga", 0.5, 0.5, 0.1174], ["Ga", 0.6667, 0.8333, 0.1174], ["Ga", 0.5, 0.0, 0.1174], ["Ga", 0.6667, 0.3333, 0.1174], ["Ga", 0.8333, 0.6667, 0.1174], ["Ga", 0.8333, 0.1667, 0.1174], ["N", 0.1667, 0.6667, 0.1319], ["N", 0.3333, 1.0, 0.1319], ["N", 0.1667, 0.1667, 0.1319], ["N", 0.3333, 0.5, 0.1319], ["N", 0.5, 0.8333, 0.1319], ["N", 0.5, 0.3333, 0.1319], ["N", 0.6667, 0.6667, 0.1319], ["N", 0.8333, 1.0, 0.1319], ["N", 0.6667, 0.1667, 0.1319], ["N", 0.8333, 0.5, 0.1319], ["N", 0.0, 0.8333, 0.1319], ["N", 1.0, 0.3333, 0.1319], ["Ga", 0.1667, 0.6667, 0.1761], ["Ga", 0.3333, 1.0, 0.1761], ["Ga", 0.1667, 0.1667, 0.1761], ["Ga", 0.3333, 0.5, 0.1761], ["Ga", 0.5, 0.8333, 0.1761], ["Ga", 0.5, 0.3333, 0.1761], ["Ga", 0.6667, 0.6667, 0.1761], ["Ga", 0.8333, 1.0, 0.1761], ["Ga", 0.6667, 0.1667, 0.1761], ["Ga", 0.8333, 0.5, 0.1761], ["Ga", 0.0, 0.8333, 0.1761], ["Ga", 1.0, 0.3333, 0.1761], ["N", 0.0, 0.5, 0.1906], ["N", 0.1667, 0.8333, 0.1906], ["N", 0.0, 0.0, 0.1906], ["N", 0.1667, 0.3333, 0.1906], ["N", 0.3333, 0.6667, 0.1906], ["N", 0.3333, 0.1667, 0.1906], ["N", 0.5, 0.5, 0.1906], ["N", 0.6667, 0.8333, 0.1906], ["N", 0.5, 0.0, 0.1906], ["N", 0.6667, 0.3333, 0.1906], ["N", 0.8333, 0.6667, 0.1906], ["N", 0.8333, 0.1667, 0.1906], ["Ga", 0.0, 0.5, 0.2348], ["Ga", 0.1667, 0.8333, 0.2348], ["Ga", 0.0, 0.0, 0.2348], ["Ga", 0.1667, 0.3333, 0.2348], ["Ga", 0.3333, 0.6667, 0.2348], ["Ga", 0.3333, 0.1667, 0.2348], ["Ga", 0.5, 0.5, 0.2348], ["Ga", 0.6667, 0.8333, 0.2348], ["Ga", 0.5, 0.0, 0.2348], ["Ga", 0.6667, 0.3333, 0.2348], ["Ga", 0.8333, 0.6667, 0.2348], ["Ga", 0.8333, 0.1667, 0.2348], ["N", 0.1667, 0.6667, 0.2493], ["N", 0.3333, 1.0, 0.2493], ["N", 0.1667, 0.1667, 0.2493], ["N", 0.3333, 0.5, 0.2493], ["N", 0.5, 0.8333, 0.2493], ["N", 0.5, 0.3333, 0.2493], ["N", 0.6667, 0.6667, 0.2493], ["N", 0.8333, 1.0, 0.2493], ["N", 0.6667, 0.1667, 0.2493], ["N", 0.8333, 0.5, 0.2493], ["N", 0.0, 0.8333, 0.2493], ["N", 1.0, 0.3333, 0.2493], ["H", 0.3333, 1.0, 0.2724], ["H", 0.1667, 0.1667, 0.2724], ["H", 0.3333, 0.5, 0.2724], ["H", 0.5, 0.8333, 0.2724], ["H", 0.6667, 0.6667, 0.2724], ["H", 0.6667, 0.1667, 0.2724], ["H", 0.8333, 0.5, 0.2724], ["H", 0.0, 0.8333, 0.2724], ["H", 1.0, 0.3333, 0.2724], ["O", 0.3518, 0.3011, 0.7915], ["Zr", 0.317, 0.0373, 0.9345], ["Zr", 0.3361, 0.3517, 0.9381], ["O", 0.6605, 0.4746, 0.7922], ["Zr", 0.5924, 0.6505, 0.9197], ["O", 0.9899, 0.5102, 0.9559], ["O", 0.5092, 0.5211, 0.9589], ["Zr", 0.3362, 0.1047, 0.8096], ["O", 0.8784, 0.957, 0.8421], ["O", 0.9972, 0.9963, 0.6735], ["O", 0.8262, 0.2741, 0.7912], ["O", 0.6891, 0.1399, 0.7295], ["Al", 0.9102, 0.832, 0.8223], ["O", 0.1481, 0.8605, 0.9552], ["Zr", 0.9019, 0.3017, 0.8759], ["N", 0.3988, 0.0166, 0.7239], ["O", 0.3596, 0.4966, 0.7362], ["Zr", 0.4028, 0.2904, 0.8729], ["O", 0.9065, 0.1217, 0.8958], ["O", 0.9689, 0.477, 0.6762], ["O", 0.3201, 0.8612, 0.902], ["N", 0.7935, 0.8328, 0.9065], ["Zr", 0.1753, 0.4895, 0.7451], ["Zr", 0.5794, 0.5831, 0.8305], ["O", 0.5264, 0.8914, 0.8476], ["N", 0.738, 0.1569, 0.8477], ["Zr", 0.3353, 0.8101, 0.7047], ["Zr", 0.8399, 0.1201, 0.809], ["O", 0.6542, 0.2819, 0.6782], ["O", 0.9909, 0.6306, 0.7913], ["O", 0.2412, 0.0414, 0.7678], ["Zr", 0.0678, 0.1022, 0.8756], ["O", 0.3177, 0.958, 0.8444], ["O", 0.0796, 0.715, 0.8561], ["O", 0.812, 0.6722, 0.8429], ["N", 0.5277, 0.8372, 0.7315], ["Zr", 0.009, 0.6434, 0.7041], ["O", 0.3627, 0.8617, 0.7901], ["O", 0.116, 0.4724, 0.8893], ["O", 0.0918, 0.9024, 0.8117], ["O", 0.8705, 0.6765, 0.6747], ["Al", 0.6724, 0.1933, 0.9421], ["N", 0.2285, 0.2271, 0.9004], ["O", 0.0114, 0.3209, 0.7269], ["O", 0.8512, 0.4375, 0.8505], ["N", 0.5177, 0.2367, 0.8423], ["O", 0.3498, 0.1421, 0.6776], ["Zr", 0.5288, 0.0162, 0.7594], ["Al", 0.4939, 0.1318, 0.6906], ["N", 0.8499, 0.1595, 0.6787], ["Zr", 0.1988, 0.3189, 0.8144], ["N", 0.3894, 0.6293, 0.914], ["Zr", 0.167, 0.7532, 0.8119], ["Zr", 0.0312, 0.9793, 0.7645], ["O", 0.2989, 0.7055, 0.9618], ["N", 0.1787, 0.3794, 0.9567], ["O", 0.0327, 0.2506, 0.8451], ["Zr", 0.4851, 0.4338, 0.7588], ["Zr", 0.4585, 0.8391, 0.9335], ["O", 0.6897, 0.3488, 0.9589], ["Zr", 0.0386, 0.1848, 0.6984], ["Al", 0.2041, 0.8644, 0.8754], ["N", 0.3635, 0.6734, 0.6773], ["Zr", 0.5276, 0.0644, 0.8662], ["N", 0.624, 0.8253, 0.9542], ["Zr", 0.8262, 0.3199, 0.7066], ["Al", 0.3024, 0.1129, 0.7288], ["O", 0.0266, 0.133, 0.7893], ["Zr", 0.6816, 0.9803, 0.6997], ["Zr", 0.8637, 0.8317, 0.697], ["O", 0.1727, 0.4503, 0.7886], ["O", 0.8879, 0.6039, 0.9048], ["Zr", 0.8132, 0.9968, 0.9367], ["N", 0.6568, 0.9629, 0.7905], ["N", 0.1757, 0.6622, 0.7312], ["O", 0.1751, 0.8026, 0.6772], ["O", 0.2228, 0.1561, 0.8413], ["N", 0.8444, 0.8111, 0.7837], ["N", 0.3303, 0.191, 0.96], ["Zr", 0.9572, 0.8157, 0.9306], ["O", 0.795, 0.1539, 0.9593], ["O", 0.6498, 0.6259, 0.7394], ["Zr", 0.8366, 0.6156, 0.7639], ["O", 0.1094, 0.9335, 0.8944], ["O", 0.6214, 0.9861, 0.9025], ["N", 0.4944, 0.0358, 0.9544], ["O", 0.5139, 0.5, 0.6742], ["Zr", 0.6998, 0.3163, 0.8159], ["Zr", 0.4946, 0.6297, 0.6994], ["N", 0.3679, 0.4425, 0.846], ["N", 0.9603, 0.9696, 0.9568], ["O", 0.5205, 0.9928, 0.6744], ["O", 0.2908, 0.677, 0.8323], ["O", 0.1344, 0.1031, 0.726], ["N", 0.6829, 0.8119, 0.6779], ["O", 0.7834, 0.305, 0.9112], ["O", 0.827, 0.6421, 0.9572], ["O", 0.968, 0.7869, 0.7324], ["O", 0.5271, 0.1631, 0.7876], ["Al", 0.8335, 0.4903, 0.9379], ["O", 0.838, 0.958, 0.7303], ["Zr", 0.6635, 0.8079, 0.7649], ["Zr", 0.3361, 0.5887, 0.8683], ["Zr", 0.7058, 0.9051, 0.8702], ["N", 0.5233, 0.6711, 0.7984], ["O", 0.444, 0.1436, 0.8982], ["O", 0.511, 0.443, 0.9038], ["Zr", 0.1717, 0.53, 0.9345], ["Al", 0.4656, 0.8023, 0.8123], ["N", 0.852, 0.4914, 0.7316], ["Al", 0.8994, 0.6038, 0.865], ["N", 0.5718, 0.6922, 0.8672], ["O", 0.1787, 0.3224, 0.6738], ["O", 0.4468, 0.2863, 0.7323]]}, "structure_after_r2scan": {"lattice_angstrom": [[9.567, 5.524, 0.0], [-9.567, 5.524, 0.0], [0.0, 0.0, 44.24]], "sites_fractional": [["Ga", 0.0021, 0.4938, 0.6344], ["Ga", 0.1728, 0.8284, 0.6352], ["Ga", 0.0047, 0.9978, 0.6312], ["Ga", 0.1745, 0.3329, 0.6325], ["Ga", 0.3387, 0.6618, 0.6358], ["Ga", 0.3365, 0.1617, 0.6363], ["Ga", 0.5043, 0.4946, 0.6335], ["Ga", 0.6719, 0.826, 0.6346], ["Ga", 0.5069, 0.9936, 0.6317], ["Ga", 0.6679, 0.3257, 0.6357], ["Ga", 0.8388, 0.6621, 0.633], ["Ga", 0.84, 0.1632, 0.6357], ["N", 0.1695, 0.6604, 0.6205], ["N", 0.3377, 0.9947, 0.6202], ["N", 0.1734, 0.1637, 0.6194], ["N", 0.3394, 0.4984, 0.619], ["N", 0.506, 0.8274, 0.6193], ["N", 0.5034, 0.3267, 0.6203], ["N", 0.6729, 0.6622, 0.6192], ["N", 0.8356, 0.9959, 0.6193], ["N", 0.6734, 0.164, 0.6198], ["N", 0.8336, 0.4926, 0.6204], ["N", 0.0072, 0.8304, 0.6195], ["N", 0.0042, 0.3299, 0.6197], ["Ga", 0.1673, 0.6659, 0.5762], ["Ga", 0.3334, 0.9995, 0.5759], ["Ga", 0.1685, 0.1668, 0.5754], ["Ga", 0.3343, 0.5006, 0.5754], ["Ga", 0.5006, 0.832, 0.5755], ["Ga", 0.5004, 0.3322, 0.5761], ["Ga", 0.6673, 0.6665, 0.5754], ["Ga", 0.8327, 0.9997, 0.5755], ["Ga", 0.6681, 0.167, 0.5757], ["Ga", 0.8328, 0.4984, 0.5759], ["Ga", 0.0013, 0.8328, 0.5754], ["Ga", 0.0001, 0.3328, 0.5757], ["N", 0.0, 0.5, 0.561], ["N", 0.1667, 0.8333, 0.561], ["N", 0.0, 0.0, 0.561], ["N", 0.1667, 0.3333, 0.561], ["N", 0.3333, 0.6667, 0.561], ["N", 0.3333, 0.1667, 0.561], ["N", 0.5, 0.5, 0.561], ["N", 0.6667, 0.8333, 0.561], ["N", 0.5, 0.0, 0.561], ["N", 0.6667, 0.3333, 0.561], ["N", 0.8333, 0.6667, 0.561], ["N", 0.8333, 0.1667, 0.561], ["Ga", 0.0, 0.5, 0.5168], ["Ga", 0.1667, 0.8333, 0.5168], ["Ga", 0.0, 0.0, 0.5168], ["Ga", 0.1667, 0.3333, 0.5168], ["Ga", 0.3333, 0.6667, 0.5168], ["Ga", 0.3333, 0.1667, 0.5168], ["Ga", 0.5, 0.5, 0.5168], ["Ga", 0.6667, 0.8333, 0.5168], ["Ga", 0.5, 0.0, 0.5168], ["Ga", 0.6667, 0.3333, 0.5168], ["Ga", 0.8333, 0.6667, 0.5168], ["Ga", 0.8333, 0.1667, 0.5168], ["N", 0.1667, 0.6667, 0.5023], ["N", 0.3333, 1.0, 0.5023], ["N", 0.1667, 0.1667, 0.5023], ["N", 0.3333, 0.5, 0.5023], ["N", 0.5, 0.8333, 0.5023], ["N", 0.5, 0.3333, 0.5023], ["N", 0.6667, 0.6667, 0.5023], ["N", 0.8333, 1.0, 0.5023], ["N", 0.6667, 0.1667, 0.5023], ["N", 0.8333, 0.5, 0.5023], ["N", 0.0, 0.8333, 0.5023], ["N", 1.0, 0.3333, 0.5023], ["Ga", 0.1667, 0.6667, 0.4581], ["Ga", 0.3333, 1.0, 0.4581], ["Ga", 0.1667, 0.1667, 0.4581], ["Ga", 0.3333, 0.5, 0.4581], ["Ga", 0.5, 0.8333, 0.4581], ["Ga", 0.5, 0.3333, 0.4581], ["Ga", 0.6667, 0.6667, 0.4581], ["Ga", 0.8333, 1.0, 0.4581], ["Ga", 0.6667, 0.1667, 0.4581], ["Ga", 0.8333, 0.5, 0.4581], ["Ga", 0.0, 0.8333, 0.4581], ["Ga", 1.0, 0.3333, 0.4581], ["N", 0.0, 0.5, 0.4436], ["N", 0.1667, 0.8333, 0.4436], ["N", 0.0, 0.0, 0.4436], ["N", 0.1667, 0.3333, 0.4436], ["N", 0.3333, 0.6667, 0.4436], ["N", 0.3333, 0.1667, 0.4436], ["N", 0.5, 0.5, 0.4436], ["N", 0.6667, 0.8333, 0.4436], ["N", 0.5, 0.0, 0.4436], ["N", 0.6667, 0.3333, 0.4436], ["N", 0.8333, 0.6667, 0.4436], ["N", 0.8333, 0.1667, 0.4436], ["Ga", 0.0, 0.5, 0.3994], ["Ga", 0.1667, 0.8333, 0.3994], ["Ga", 0.0, 0.0, 0.3994], ["Ga", 0.1667, 0.3333, 0.3994], ["Ga", 0.3333, 0.6667, 0.3994], ["Ga", 0.3333, 0.1667, 0.3994], ["Ga", 0.5, 0.5, 0.3994], ["Ga", 0.6667, 0.8333, 0.3994], ["Ga", 0.5, 0.0, 0.3994], ["Ga", 0.6667, 0.3333, 0.3994], ["Ga", 0.8333, 0.6667, 0.3994], ["Ga", 0.8333, 0.1667, 0.3994], ["N", 0.1667, 0.6667, 0.3849], ["N", 0.3333, 1.0, 0.3849], ["N", 0.1667, 0.1667, 0.3849], ["N", 0.3333, 0.5, 0.3849], ["N", 0.5, 0.8333, 0.3849], ["N", 0.5, 0.3333, 0.3849], ["N", 0.6667, 0.6667, 0.3849], ["N", 0.8333, 1.0, 0.3849], ["N", 0.6667, 0.1667, 0.3849], ["N", 0.8333, 0.5, 0.3849], ["N", 0.0, 0.8333, 0.3849], ["N", 1.0, 0.3333, 0.3849], ["H", 0.3333, 1.0, 0.3619], ["H", 0.1667, 0.1667, 0.3619], ["H", 0.3333, 0.5, 0.3619], ["H", 0.5, 0.8333, 0.3619], ["H", 0.6667, 0.6667, 0.3619], ["H", 0.6667, 0.1667, 0.3619], ["H", 0.8333, 0.5, 0.3619], ["H", 0.0, 0.8333, 0.3619], ["H", 1.0, 0.3333, 0.3619], ["Ga", 0.9944, 0.5035, 0.9995], ["Ga", 0.1616, 0.8382, 0.998], ["Ga", 0.9959, 0.0017, 0.999], ["Ga", 0.1626, 0.3393, 0.9988], ["Ga", 0.3266, 0.6731, 0.0025], ["Ga", 0.3294, 0.173, 0.0022], ["Ga", 0.5, 0.5086, 0.0012], ["Ga", 0.6558, 0.8333, 0.9979], ["Ga", 0.494, 0.0095, 0.9983], ["Ga", 0.663, 0.3401, 0.0013], ["Ga", 0.8292, 0.6679, 0.9998], ["Ga", 0.8254, 0.1694, 0.0015], ["N", 0.1573, 0.6704, 0.0147], ["N", 0.3265, 0.0021, 0.0145], ["N", 0.159, 0.171, 0.0146], ["N", 0.3309, 0.5065, 0.0148], ["N", 0.4952, 0.8412, 0.0143], ["N", 0.4989, 0.3411, 0.0155], ["N", 0.6668, 0.674, 0.0143], ["N", 0.8261, 0.0009, 0.0136], ["N", 0.6601, 0.1715, 0.0151], ["N", 0.8308, 0.504, 0.0149], ["N", 0.9957, 0.8346, 0.014], ["N", 0.9948, 0.3368, 0.0138], ["Ga", 0.1647, 0.6675, 0.0587], ["Ga", 0.3324, 0.9993, 0.0584], ["Ga", 0.1648, 0.167, 0.0585], ["Ga", 0.3329, 0.5004, 0.0588], ["Ga", 0.5003, 0.8352, 0.0584], ["Ga", 0.5003, 0.3344, 0.0592], ["Ga", 0.6673, 0.6683, 0.0585], ["Ga", 0.8323, 0.9994, 0.058], ["Ga", 0.6652, 0.1667, 0.0589], ["Ga", 0.8335, 0.5008, 0.0588], ["Ga", 1.0, 0.8335, 0.0581], ["Ga", 0.9998, 0.334, 0.0583], ["N", 0.0, 0.5, 0.0732], ["N", 0.1667, 0.8333, 0.0732], ["N", 0.0, 0.0, 0.0732], ["N", 0.1667, 0.3333, 0.0732], ["N", 0.3333, 0.6667, 0.0732], ["N", 0.3333, 0.1667, 0.0732], ["N", 0.5, 0.5, 0.0732], ["N", 0.6667, 0.8333, 0.0732], ["N", 0.5, 0.0, 0.0732], ["N", 0.6667, 0.3333, 0.0732], ["N", 0.8333, 0.6667, 0.0732], ["N", 0.8333, 0.1667, 0.0732], ["Ga", 0.0, 0.5, 0.1174], ["Ga", 0.1667, 0.8333, 0.1174], ["Ga", 0.0, 0.0, 0.1174], ["Ga", 0.1667, 0.3333, 0.1174], ["Ga", 0.3333, 0.6667, 0.1174], ["Ga", 0.3333, 0.1667, 0.1174], ["Ga", 0.5, 0.5, 0.1174], ["Ga", 0.6667, 0.8333, 0.1174], ["Ga", 0.5, 0.0, 0.1174], ["Ga", 0.6667, 0.3333, 0.1174], ["Ga", 0.8333, 0.6667, 0.1174], ["Ga", 0.8333, 0.1667, 0.1174], ["N", 0.1667, 0.6667, 0.1319], ["N", 0.3333, 1.0, 0.1319], ["N", 0.1667, 0.1667, 0.1319], ["N", 0.3333, 0.5, 0.1319], ["N", 0.5, 0.8333, 0.1319], ["N", 0.5, 0.3333, 0.1319], ["N", 0.6667, 0.6667, 0.1319], ["N", 0.8333, 1.0, 0.1319], ["N", 0.6667, 0.1667, 0.1319], ["N", 0.8333, 0.5, 0.1319], ["N", 0.0, 0.8333, 0.1319], ["N", 1.0, 0.3333, 0.1319], ["Ga", 0.1667, 0.6667, 0.1761], ["Ga", 0.3333, 1.0, 0.1761], ["Ga", 0.1667, 0.1667, 0.1761], ["Ga", 0.3333, 0.5, 0.1761], ["Ga", 0.5, 0.8333, 0.1761], ["Ga", 0.5, 0.3333, 0.1761], ["Ga", 0.6667, 0.6667, 0.1761], ["Ga", 0.8333, 1.0, 0.1761], ["Ga", 0.6667, 0.1667, 0.1761], ["Ga", 0.8333, 0.5, 0.1761], ["Ga", 0.0, 0.8333, 0.1761], ["Ga", 1.0, 0.3333, 0.1761], ["N", 0.0, 0.5, 0.1906], ["N", 0.1667, 0.8333, 0.1906], ["N", 0.0, 0.0, 0.1906], ["N", 0.1667, 0.3333, 0.1906], ["N", 0.3333, 0.6667, 0.1906], ["N", 0.3333, 0.1667, 0.1906], ["N", 0.5, 0.5, 0.1906], ["N", 0.6667, 0.8333, 0.1906], ["N", 0.5, 0.0, 0.1906], ["N", 0.6667, 0.3333, 0.1906], ["N", 0.8333, 0.6667, 0.1906], ["N", 0.8333, 0.1667, 0.1906], ["Ga", 0.0, 0.5, 0.2348], ["Ga", 0.1667, 0.8333, 0.2348], ["Ga", 0.0, 0.0, 0.2348], ["Ga", 0.1667, 0.3333, 0.2348], ["Ga", 0.3333, 0.6667, 0.2348], ["Ga", 0.3333, 0.1667, 0.2348], ["Ga", 0.5, 0.5, 0.2348], ["Ga", 0.6667, 0.8333, 0.2348], ["Ga", 0.5, 0.0, 0.2348], ["Ga", 0.6667, 0.3333, 0.2348], ["Ga", 0.8333, 0.6667, 0.2348], ["Ga", 0.8333, 0.1667, 0.2348], ["N", 0.1667, 0.6667, 0.2493], ["N", 0.3333, 1.0, 0.2493], ["N", 0.1667, 0.1667, 0.2493], ["N", 0.3333, 0.5, 0.2493], ["N", 0.5, 0.8333, 0.2493], ["N", 0.5, 0.3333, 0.2493], ["N", 0.6667, 0.6667, 0.2493], ["N", 0.8333, 1.0, 0.2493], ["N", 0.6667, 0.1667, 0.2493], ["N", 0.8333, 0.5, 0.2493], ["N", 0.0, 0.8333, 0.2493], ["N", 1.0, 0.3333, 0.2493], ["H", 0.3333, 1.0, 0.2724], ["H", 0.1667, 0.1667, 0.2724], ["H", 0.3333, 0.5, 0.2724], ["H", 0.5, 0.8333, 0.2724], ["H", 0.6667, 0.6667, 0.2724], ["H", 0.6667, 0.1667, 0.2724], ["H", 0.8333, 0.5, 0.2724], ["H", 0.0, 0.8333, 0.2724], ["H", 1.0, 0.3333, 0.2724], ["O", 0.3571, 0.307, 0.7931], ["Zr", 0.3117, 0.045, 0.9326], ["Zr", 0.3404, 0.3528, 0.9386], ["O", 0.6643, 0.4757, 0.7931], ["Zr", 0.5986, 0.6529, 0.9207], ["O", 0.9926, 0.5107, 0.9563], ["O", 0.5117, 0.5218, 0.9594], ["Zr", 0.3398, 0.1071, 0.8106], ["O", 0.8921, 0.9571, 0.8441], ["O", 0.9995, 0.9994, 0.6736], ["O", 0.827, 0.2725, 0.7925], ["O", 0.696, 0.1453, 0.7301], ["Al", 0.9178, 0.8316, 0.8232], ["O", 0.1546, 0.8654, 0.9551], ["Zr", 0.9048, 0.3013, 0.8777], ["N", 0.4045, 0.0225, 0.7243], ["O", 0.3611, 0.5009, 0.737], ["Zr", 0.4137, 0.2937, 0.8739], ["O", 0.9115, 0.1194, 0.8967], ["O", 0.9739, 0.482, 0.6765], ["O", 0.3284, 0.8653, 0.9009], ["N", 0.7994, 0.8362, 0.9077], ["Zr", 0.1767, 0.4928, 0.7461], ["Zr", 0.5909, 0.5838, 0.8299], ["O", 0.5172, 0.8666, 0.8501], ["N", 0.7361, 0.135, 0.8493], ["Zr", 0.3387, 0.8147, 0.7053], ["Zr", 0.8424, 0.1203, 0.8099], ["O", 0.6592, 0.2849, 0.6785], ["O", 0.9931, 0.6312, 0.7911], ["O", 0.2476, 0.049, 0.7685], ["Zr", 0.0747, 0.1049, 0.8759], ["O", 0.3204, 0.957, 0.8448], ["O", 0.0834, 0.7115, 0.8557], ["O", 0.8205, 0.6691, 0.8425], ["N", 0.5318, 0.8422, 0.7323], ["Zr", 0.0131, 0.6477, 0.7046], ["O", 0.3687, 0.8721, 0.7901], ["O", 0.091, 0.4621, 0.8926], ["O", 0.0984, 0.9061, 0.8118], ["O", 0.8755, 0.6825, 0.6748], ["Al", 0.6678, 0.1918, 0.9421], ["N", 0.2417, 0.2122, 0.9024], ["O", 0.0168, 0.3244, 0.7269], ["O", 0.848, 0.4284, 0.851], ["N", 0.5213, 0.2328, 0.8429], ["O", 0.3557, 0.1454, 0.677], ["Zr", 0.5349, 0.0226, 0.7596], ["Al", 0.4978, 0.1347, 0.6907], ["N", 0.8535, 0.1616, 0.679], ["Zr", 0.2086, 0.3306, 0.8169], ["N", 0.3934, 0.6321, 0.9131], ["Zr", 0.1719, 0.7531, 0.8113], ["Zr", 0.0371, 0.9855, 0.7661], ["O", 0.3, 0.7044, 0.9619], ["N", 0.1811, 0.3783, 0.9564], ["O", 0.0396, 0.2516, 0.8471], ["Zr", 0.4843, 0.4372, 0.7596], ["Zr", 0.46, 0.8433, 0.9349], ["O", 0.6909, 0.349, 0.9594], ["Zr", 0.0429, 0.1872, 0.6989], ["Al", 0.2058, 0.8599, 0.8751], ["N", 0.3675, 0.6764, 0.6778], ["Zr", 0.5268, 0.0567, 0.8671], ["N", 0.626, 0.826, 0.9545], ["Zr", 0.8316, 0.324, 0.7068], ["Al", 0.3066, 0.117, 0.73], ["O", 0.031, 0.1361, 0.7903], ["Zr", 0.6864, 0.9832, 0.7006], ["Zr", 0.8684, 0.8357, 0.6976], ["O", 0.1733, 0.4494, 0.7892], ["O", 0.8899, 0.6022, 0.9046], ["Zr", 0.8183, 0.9981, 0.9378], ["N", 0.6559, 0.9612, 0.7919], ["N", 0.1811, 0.6688, 0.7318], ["O", 0.1809, 0.8064, 0.6773], ["O", 0.231, 0.1636, 0.8424], ["N", 0.8488, 0.814, 0.7847], ["N", 0.3359, 0.1943, 0.9607], ["Zr", 0.9588, 0.813, 0.9306], ["O", 0.792, 0.1525, 0.9595], ["O", 0.652, 0.6276, 0.7407], ["Zr", 0.8407, 0.6194, 0.7641], ["O", 0.1133, 0.9299, 0.8945], ["O", 0.6238, 0.9832, 0.9034], ["N", 0.4916, 0.0355, 0.9545], ["O", 0.5163, 0.5038, 0.6743], ["Zr", 0.6985, 0.3175, 0.8154], ["Zr", 0.4964, 0.6313, 0.6998], ["N", 0.3814, 0.4538, 0.8474], ["N", 0.966, 0.9705, 0.9569], ["O", 0.5254, 0.9959, 0.6747], ["O", 0.2914, 0.6757, 0.8293], ["O", 0.1368, 0.1028, 0.7264], ["N", 0.6868, 0.8151, 0.6785], ["O", 0.7839, 0.3068, 0.9123], ["O", 0.8291, 0.6412, 0.9571], ["O", 0.9703, 0.788, 0.7327], ["O", 0.531, 0.1693, 0.7874], ["Al", 0.8351, 0.4847, 0.9372], ["O", 0.841, 0.9615, 0.7305], ["Zr", 0.669, 0.8107, 0.7658], ["Zr", 0.3829, 0.6321, 0.8665], ["Zr", 0.7184, 0.9157, 0.8709], ["N", 0.5286, 0.6726, 0.7991], ["O", 0.4633, 0.1493, 0.8995], ["O", 0.5177, 0.4449, 0.9048], ["Zr", 0.1728, 0.5291, 0.9342], ["Al", 0.4709, 0.8076, 0.8109], ["N", 0.8586, 0.4957, 0.7319], ["Al", 0.904, 0.5981, 0.8649], ["N", 0.5952, 0.6961, 0.8679], ["O", 0.1806, 0.3224, 0.6737], ["O", 0.4468, 0.2913, 0.7329]]}, "definitions": "The barrier for holes is the channel's valence edge less the insulator's, and that for electrons is the insulator's conduction edge less the channel's. By our own rule, the glass's valence edge passes over one filled level for every 20 anions, which in oxides usually puts it 0.2 to 0.7 eV under the highest, and with nitrogen can put it further. Its conduction edge passes over up to as many empty levels that are spread over fewer than ten atoms.", "run_times": ["r²SCAN and HSE06 on the channel's crystal (4 atoms): 11 s on 16 vCPUs (Intel Xeon).", "melt, quench and vibrations of the glass with PET-MAD, 6 runs (106 atoms): 1,608 to 2,401 s each on 4 vCPUs (AMD EPYC).", "r²SCAN relaxation of the glass in the DFT code, 6 runs (106 atoms): 167 to 1,464 s each on 16 vCPUs (Intel Xeon).", "levels of the glass in the DFT code, once with HSE06 and twice with dielectric-dependent PBE0, 6 runs (106 atoms): 333 to 1,215 s each on 16 vCPUs (Intel Xeon).", "melt and quench of the insulator on the channel with PET-MAD, 10 runs (282 atoms): 1,155 to 1,513 s each on 16 vCPUs (AMD EPYC).", "r²SCAN relaxation of the stack in the DFT code, 10 runs (372 atoms): 300 to 682 s each on 16 vCPUs (Intel Xeon)."]}